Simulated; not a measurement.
{"formula": "C10H7F2MnO2", "space_group": "P-1", "property": "orbital make-up of the electronic states", "method": {"name": "r²SCAN+rVV10, with Löwdin's projections of the states", "program": "our DFT code", "known_error": "In our tests on 61 crystals, our DFT code and VASP agreed within 0.05 eV on a centre and 1 point on a share nine times in ten, but another choice of orbitals often changes a share by 10 to 60% of itself, and typically moves a centre by 0.1 eV, or by 0.3 for an early metal's d and 0.7 for a metal's p."}, "notes": ["Our DFT code projects the states on free atoms' orbitals, made orthogonal by Löwdin's method, and our own script averages over energy, so counts and shares are approximate.", "A shell's centre is the mean energy of the middle 80% of its filled states, over all its element's atoms, and its marks are the means around their 10% and 90% points. Its count includes its share of the bonds, so a formally empty shell has one too.", "What a shell has below the lowest energy that is counted, as in the 2s bands of N, O and F, is left out, so its count can be short.", "Energies are from the valence-band top, and states are counted down to −12 eV. A shell may have gaps between its marks, so its centre is a mean and needn't be a level. Weight in a distant band can pull a mark far out, and the centre too.", "The shares of the highest filled and the lowest empty state are means over any states that are degenerate with them. Those within 0.3 eV can differ, since a flatter band nearby can outweigh that state.", "The rest of the states lies in shells that aren't named, such as most elements' outer s, or in no orbital, as between the atoms. Most metals' empty p shells aren't projected on, so their neighbours' counts and shares take in part of that weight.", "The remaining notes are on the crystal's structure and ground state.", "In a crystal of molecules, the gap in r²SCAN+rVV10 was typically 35 to 45% narrower than by G₀W₀ in our tests."], "values": {"filled_shells": {"Mn 3d": {"electrons_per_atom": 5.8, "centre_eV": -1.63, "lower_mark_eV": -6.0, "upper_mark_eV": -0.1}, "H 1s": {"electrons_per_atom": 0.7, "centre_eV": -6.61, "lower_mark_eV": -9.4, "upper_mark_eV": -3.9}, "C 2p": {"electrons_per_atom": 2.6, "centre_eV": -5.2, "lower_mark_eV": -9.1, "upper_mark_eV": -1.5}, "O 2p": {"electrons_per_atom": 4.4, "centre_eV": -6.18, "lower_mark_eV": -9.0, "upper_mark_eV": -3.0}, "F 2p": {"electrons_per_atom": 5.1, "centre_eV": -6.76, "lower_mark_eV": -10.0, "upper_mark_eV": -4.6}}, "shares_within_0.3_eV_of_the_valence_band_top_percent": {"Mn 3d": 52, "C 2p": 33, "F 2p": 7, "O 2p": 6, "the rest": 2}, "shares_within_0.3_eV_of_the_conduction_band_bottom_percent": {"Mn 3d": 45, "C 2p": 40, "O 2p": 3, "H 1s": 1, "F 2p": 1, "the rest": 11}, "shares_of_the_highest_filled_state_percent": {"Mn 3d": 52, "C 2p": 33, "F 2p": 7, "O 2p": 6, "the rest": 2}, "shares_of_the_lowest_empty_state_percent": {"C 2p": 45, "Mn 3d": 38, "O 2p": 4, "H 1s": 1, "F 2p": 1, "the rest": 12}}, "structure": {"cell": {"a": 6.621, "b": 7.925, "c": 8.937, "alpha": 88.29, "beta": 97.58, "gamma": 105.08}, "sites": [["Mn", "2i", 0.2256, 0.1893, 0.2395], ["H", "2i", 0.0666, 0.4861, 0.1504], ["H", "2i", 0.0829, 0.2594, 0.934], ["H", "2i", 0.3352, 0.0219, 0.5072], ["H", "2i", 0.3283, 0.6409, 0.7631], ["H", "2i", 0.4298, 0.5456, 0.3361], ["H", "2i", 0.4575, 0.1843, -0.0126], ["H", "2i", 0.5151, 0.2356, 0.4833], ["C", "2i", 0.0482, 0.9051, 0.7811], ["C", "2i", 0.0597, 0.2852, 0.5256], ["C", "2i", 0.183, 0.2266, 0.4501], ["C", "2i", 0.1964, 0.4305, 0.1392], ["C", "2i", 0.2055, 0.3114, 0.025], ["C", "2i", 0.2722, 0.9816, 0.2228], ["C", "2i", 0.3545, 0.1541, 0.4645], ["C", "2i", 0.3895, 0.4628, 0.2372], ["C", "2i", 0.4034, 0.2713, 0.0537], ["C", "2i", 0.4829, 0.6352, 0.815], ["O", "2i", 0.2294, 0.9609, 0.7977], ["O", "2i", 0.3053, 0.8472, 0.2083], ["F", "2i", 0.0865, 0.3106, 0.675], ["F", "2i", 0.1127, 0.6658, 0.5335]], "relaxed_in": "r²SCAN+rVV10", "starting_structure": "a measured one from the Crystallography Open Database"}, "ground_state": {"method": "r²SCAN+rVV10", "program": "our DFT code", "energy_above_hull_meV_per_atom": 432, "magnetic_order": "none"}, "notes_on_the_results": {"notes": ["The remaining notes are on the crystal's structure and ground state.", "Its volume ends 5% smaller than in the measured structure from which it began. The calculation leaves out thermal and zero-point expansion."]}, "run_times": {"this_property": ["Our DFT code, r²SCAN+rVV10 single point with density of states (44 atoms, 48 k-points, 504-point k-mesh for the density of states): 1.9 min on 16 vCPUs (AMD EPYC)."]}}